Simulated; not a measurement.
{"formula": "CdSnP2", "space_group": "I-42d", "property": "relaxed structure and ground state", "method": {"name": "SCAN", "program": "VASP 6.6.1", "in_general": "The crystal is relaxed with density functional theory in VASP, a plane-wave PAW code, using SCAN, a meta-GGA functional, with spin. DFT starts from a learned potential's guess (PET-MAD or PET-OMat) where that lies near the starting structure, and from the starting structure too where the guess goes far. A few collinear magnetic orders are tried wherever a moment survives, and the relaxation keeps the starting symmetry unless such an order lowers it. All this is at 0 K, for perfectly ordered crystals, without zero-point energy, spin–orbit coupling, a Hubbard U or long-range dispersion forces. VASP gives the energies, forces and stresses, and our own optimiser moves the atoms and the cell, with the stress corrected for the finite cutoff."}, "structure": {"cell": {"a": 5.911, "c": 11.592}, "sites": [["Cd", "4a", 0, 0, 0], ["Sn", "4b", 0, 0, 0.5], ["P", "8d", 0.2561, 0.25, 0.125]], "relaxed_in": "SCAN", "starting_structure": "a calculated one from the Materials Project", "before_relaxation": {"space_group": "I-42d", "cell": {"a": 5.931, "c": 11.618}, "sites": [["Cd", "4a", 0, 0, 0], ["Sn", "4b", 0, 0, 0.5], ["P", "8d", 0.2582, 0.25, 0.125]]}}, "values": {"volume_Å3_per_atom": 25.31, "density_g_per_cm3": 4.81, "formation_energy_eV_per_atom": -0.136, "band_gap_eV": 0.68, "least_direct_gap_eV": 0.68, "magnetic_order": "none"}, "notes_on_the_results": {"notes": ["Relaxed CdSnP₂: space group I-42d, 8 atoms in the primitive cell, 25.31 Å³ per atom, 4.81 g/cm³", "Neighbours: Cd has 4 P at 2.56 Å [CdP₄ tetrahedron]. Sn has 4 P at 2.52 Å [SnP₄ tetrahedron]. P has 2 Sn at 2.52 Å and 2 Cd at 2.56 Å.", "Formation energy: −0.136 eV per atom, from hcp Cd (space group P6_3/mmc), grey Sn (space group Fd-3m) and black P (space group Cmce; measured enthalpies start from red P or else from white P, which lies higher).", "Magnetism: no moments survive from a start with parallel spins.", "Band gap (SCAN): 0.68 eV, direct, at Γ."]}, "run_times": {"this_calculation": ["VASP, SCAN single point, 3 runs (8 atoms): from 88 s (3×3×3 k-mesh, spin-polarised, light settings) to 2.3 min (5×5×5 k-mesh) on 4 vCPUs, summing to 6.0 min.", "The learned potential PET-OMat, finite-difference Hessian to precondition DFT's relaxation (8 atoms): 9 s on 4 vCPUs (AMD EPYC).", "VASP, SCAN relaxation (8 atoms, 75 k-points, 3 steps): 4.3 min on 4 vCPUs (Intel Xeon).", "VASP, SCAN single point with band energies (8 atoms, 5×5×5 k-mesh, bands at 73 k-points): 7.6 min on 4 vCPUs (Intel Xeon).", "Together these used 72 vCPU-minutes."]}}